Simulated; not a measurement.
{"formula": "Ni2PtUO8", "space_group": "Cmmm", "property": "electric field gradients and quadrupole couplings", "method": {"name": "r²SCAN+U (U = 2.4 eV on Ni and 1 eV on uranium)", "program": "our DFT code", "known_error": "In our tests on 74 crystals, none a known magnet or with a U, 83 quadrupole couplings lay typically 10% from the measured ones, but small ones can be far off, and in four salts with nearly degenerate d orbitals Fe's Mössbauer splittings were mostly 1.6 to 3 times too large."}, "notes": ["The gradients are for atoms at rest. Vzz is the tensor's principal value of largest size. A coupling is the size of eQVzz/h, for the isotope's tabulated quadrupole moment Q (Stone, IAEA, INDC(NDS)-0833, 2021). A site's number counts its element's sites in the structure's order.", "Spin–orbit coupling is left out, which can move the gradients at and beside Pt and U. In our tests it moved some heavy elements' by next to nothing, and Bi's in Bi₂Se₃ by over half.", "The gradient at Ni is less sure than the known error says. In our repeats of gradients over 0.3 × 10²¹ V/m² that passed our other checks, our DFT code's and VASP's sizes differed by over a quarter at 17 of 48 sites of Ni and 12 of 44 of Ir, against 4% of all others.", "The gradients are those of the magnetic state, whose order, uneven filling of the orbitals or slight distortion can give a site a gradient or an asymmetry that the structure's symmetry forbids. Where it makes a site's atoms differ, the largest is given. An NQR line leaves out the hyperfine field of that order, which would split it.", "The remaining notes are on the crystal's structure and ground state.", "r²SCAN+U can choose the wrong magnetic order, or give one to a crystal that really has none."], "caution": "Some of these results are doubtful; see the notes after them.", "structure": {"cell": {"a": 6.423, "b": 6.676, "c": 6.315}, "sites": [["Ni", "4k", 0, 0, 0.2385], ["Pt", "2b", 0.5, 0, 0], ["U", "2c", 0.5, 0, 0.5], ["O", "4g", 0.2011, 0, 0], ["O", "4h", 0.1914, 0, 0.5], ["O", "8n", 0, 0.302, 0.2376]], "relaxed_in": "r²SCAN+U (U = 2.4 eV on Ni and 1 eV on uranium)", "starting_structure": "a calculated one from the Alexandria database"}, "values": {"sites": {"Ni": {"Vzz_1e21_V_per_m2": -0.59, "asymmetry": 0.49, "isotope": "61Ni", "quadrupole_coupling_size_MHz": 2.31, "highest_NQR_line_MHz": 1.2}, "Pt": {"Vzz_1e21_V_per_m2": null}, "U": {"Vzz_1e21_V_per_m2": null}, "O1": {"Vzz_1e21_V_per_m2": 7.07, "asymmetry": 0.18, "Vzz_axis": "along a (towards a neighbouring Pt)", "isotope": "17O", "quadrupole_coupling_size_MHz": 4.38, "highest_NQR_line_MHz": 1.31}, "O2": {"Vzz_1e21_V_per_m2": -4.64, "asymmetry": 0.33, "Vzz_axis": "along b", "isotope": "17O", "quadrupole_coupling_size_MHz": 2.87, "highest_NQR_line_MHz": 0.844}, "O3": {"Vzz_1e21_V_per_m2": 11.4, "asymmetry": 0.82, "Vzz_axis": "towards a neighbouring Pt", "isotope": "17O", "quadrupole_coupling_size_MHz": 7.07, "highest_NQR_line_MHz": 1.93}}}, "ground_state": {"method": "r²SCAN+U", "program": "our DFT code", "energy_above_hull_meV_per_atom": 52, "magnetic_order": "ferromagnetic"}, "notes_on_the_results": {"notes": ["In 10²¹ V/m², Vzz comes out as −13.8 (asymmetry 0.21) at Pt. That isn't given as a value, since it's what is left of large parts that cancel, on which our codes have disagreed.", "In 10²¹ V/m², Vzz comes out as +41.4 (asymmetry 0.43) at U. That isn't given as a value, since the f shell may be partly filled, and this calculation can't be relied on for which of its orbitals are filled.", "By Löwdin's projections, O1's p orbital along the axis of Vzz holds 1.53 electrons, and the two across it 1.68 each on average; O2's p orbital along the axis of Vzz holds 1.67 electrons, and the two across it 1.57 each on average; O3's p orbital along the axis of Vzz holds 1.46 electrons, and the two across it 1.69 each on average. These counts move charge from anions to cations, so they compare only between sites with like neighbours, and to about 0.03 electron. In our tests such counts followed large changes of a gradient, but not always those of about 10%.", "At Ni, a coarser mesh of k-points may change the gradient by up to a quarter, or by 0.04 × 10²¹ V/m² where it is small.", "Where the asymmetry is near 1, Vzz's sign and axis say little.", "The remaining notes are on the crystal's structure and ground state.", "The electrons with a U may settle in several states, and this is the lowest that a search found in this cell.", "The crystal comes out as a metal with its U, which suits insulators: a U favours moments, and an order of charges or orbitals that would open a gap can be missed."]}, "run_times": {"this_property": ["Our DFT code, r²SCAN+U single point with electric field gradients, 2 runs (12 atoms, spin-polarised): 52 s (640 k-points) and 83 s (1,372 k-points) on 16 vCPUs (Intel Xeon).", "Our DFT code, r²SCAN+U single point (12 atoms, 768 k-points, spin-polarised): 38 s on 16 vCPUs (AMD EPYC).", "Together these used 46 vCPU-minutes."]}}